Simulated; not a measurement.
{"formula": "Ca2Pt4AuGa3", "space_group": "P-4m2", "property": "plasma frequency and Fermi velocity", "method": {"name": "r²SCAN", "program": "The DFT code and BoltzTraP2 26.3.1", "known_error": "In our tests on 28 metals, its plasma frequencies missed the measured ones by 13% in the median and were mostly too high, most of all in the magnets Fe and FeSn, at 1.7 and 2.6 times the measured."}, "notes": ["BoltzTraP2 interpolated the bands from 276 irreducible k-points. The sums over the Fermi surface are at 300 K, without spin–orbit coupling. The plasma frequency is Drude's, unscreened. All electrons are taken to have one mean free path λ, which isn't calculated. Correlations that make electrons heavier are left out."], "structure": {"cell": {"a": 4.101, "c": 11.251}, "sites": [["Ca", "2g", 0, 0.5, 0.2554], ["Pt", "1a", 0, 0, 0], ["Pt", "1b", 0.5, 0.5, 0], ["Pt", "2g", 0, 0.5, 0.6557], ["Au", "1c", 0.5, 0.5, 0.5], ["Ga", "1d", 0, 0, 0.5], ["Ga", "2g", 0, 0.5, 0.8706]], "relaxed_in": "r²SCAN", "starting_structure": "a calculated one from the Alexandria database"}, "values": {"plasma_frequency_eV": 4.41, "rms_fermi_velocity_1e5_m_per_s": 6.41, "resistivity_times_mean_free_path_1e-16_ohm_m2": 16.7, "lowest_plasma_frequency_eV": 4.23, "highest_plasma_frequency_eV": 4.75, "resistivity_times_mean_free_path_along_best_axis_1e-16_ohm_m2": 14.6, "resistivity_times_mean_free_path_along_worst_axis_1e-16_ohm_m2": 18.0}, "ground_state": {"method": "r²SCAN", "program": "dft", "energy_above_hull_meV_per_atom": 63, "magnetic_order": "none"}, "notes_on_the_results": {"notes": ["The plasma frequency is 4.23 eV in the ab plane and 4.75 along c, with a root mean square of 4.41. On their own k-mesh, these sums have 0.34 states per eV and atom at the Fermi level.", "The resistivity times λ is 18.0 × 10⁻¹⁶ Ω m² in the ab plane and 14.6 along c, with a harmonic mean of 16.7."]}, "run_times": {"this_property": ["r²SCAN single point with band energies (10 atoms, 256 k-points, bands at 50 k-points): 49 s on 4 vCPUs (Intel Xeon).", "r²SCAN single point with band energies, 4 runs (10 atoms, 256 k-points): from 16 s (bands at 115 k-points) to 37 s (bands at 320 k-points) on 16 vCPUs (AMD EPYC), summing to 2.0 min.", "BoltzTraP2, band interpolation and Boltzmann transport, 3 runs (10 atoms): from 6 s (8 bands, 50 irreducible k-points) to 8 s (9 bands, 276 irreducible k-points) on 4 vCPUs (Intel Xeon), summing to 20 s.", "Together these used 36 vCPU-minutes."]}}